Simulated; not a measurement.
{"formula": "SrMg4Au2", "space_group": "P4_2/mnm", "property": "Bader charges", "method": {"name": "r²SCAN, with Bader's analysis of the density", "program": "our DFT code", "known_error": "In our tests on over 100 crystals, our DFT code's and VASP's mean charges of an element differed by 0.01 e in the median, and by about 0.3 e at most, in perchlorates, where our DFT code's match a calculation with all the electrons."}, "notes": ["A Bader charge is not an oxidation state: in a salt it's usually smaller, and in an alloy it also counts how the atoms share the space.", "Our own script averages the atoms' charges, and gives any maximum of the density on a bond between two like atoms of a non-metal or metalloid to those atoms.", "Electrons between the atoms, as in an electride, count as an atom's unless the density has a maximum there.", "The values leave out spin–orbit coupling."], "structure": {"cell": {"a": 8.471, "c": 4.459}, "sites": [["Sr", "2a", 0, 0, 0], ["Mg", "8i", 0.1614, 0.5879, 0], ["Au", "4f", 0.2798, 0.2798, 0]], "relaxed_in": "r²SCAN", "starting_structure": "a calculated one from the Alexandria database"}, "values": {"mean_charges_e": {"Sr": 1.39, "Mg": 1.26, "Au": -3.21}, "mean_basin_volumes_Å3": {"Sr": 20.5, "Mg": 9.8, "Au": 50.2}}, "ground_state": {"method": "r²SCAN", "program": "our DFT code", "energy_above_hull_meV_per_atom": 0, "magnetic_order": "none"}, "run_times": {"this_property": ["Our DFT code, r²SCAN single point with Bader charges (14 atoms, 300 k-points): 42 s on 4 vCPUs (AMD EPYC)."]}}